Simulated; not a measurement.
{"formula": "RuO3", "space_group": "P6_322", "property": "band gap", "method": {"name": "HSE06, without phonons or spin–orbit coupling", "program": "dft", "known_error": "In our tests HSE06 closed several narrow gaps, of up to 0.3 eV, and an optical one of 0.75 eV. A zero can also be false where the real crystal has a lower symmetry."}, "notes": ["The calculation keeps the crystal's symmetry, so it could miss a gap that needs orbitals or charges to order, or atoms to pair."], "structure": {"cell": {"a": 4.721, "c": 4.34}, "sites": [["Ru", "2c", "1/3", "2/3", 0.25], ["O", "6g", 0.35, 0, 0]], "relaxed_in": "r²SCAN", "starting_structure": "a calculated one from the Alexandria database"}, "values": {"band_gap_eV": 0.0}, "ground_state": {"method": "r²SCAN", "program": "dft", "energy_above_hull_meV_per_atom": 79, "band_gap_eV": 0.0, "magnetic_order": "none"}, "run_times": {"this_property": ["HSE06 single point with band energies (8 atoms, 6×6×6 k-mesh, bands at 8 k-points): 36 s on 16 vCPUs (AMD EPYC).", "HSE06 single point (8 atoms, 6×6×6 k-mesh): 11 s on 16 vCPUs (Intel Xeon 6975P-C).", "Together these used 13 vCPU-minutes."]}}